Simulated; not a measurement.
{"formula": "La2Zr3Ge4", "space_group": "P2_1/c", "property": "electric field gradients and quadrupole couplings", "method": {"name": "r²SCAN", "program": "dft", "known_error": "In our tests on 74 crystals, none a known magnet or with a U, 83 quadrupole couplings lay typically 10% from the measured ones, but small ones can be far off, and in four salts with nearly degenerate d orbitals Fe's Mössbauer splittings were mostly 1.6 to 3 times too large."}, "notes": ["The gradients are for atoms at rest. Vzz is the tensor's principal value of largest size. A coupling is the size of eQVzz/h, for the isotope's tabulated quadrupole moment Q (Stone, IAEA, INDC(NDS)-0833, 2021). A site's number counts its element's sites in the structure's order.", "The gradients are those of the magnetic state, whose order, uneven filling of the orbitals or slight distortion can give a site a gradient or an asymmetry that the structure's symmetry forbids. Where it makes a site's atoms differ, the largest is given. An NQR line leaves out the hyperfine field of that order, which would split it."], "caution": "The crystal's structure or ground state is in some doubt; see the notes after the results.", "structure": {"cell": {"a": 7.602, "b": 7.606, "c": 7.445, "beta": 109.39}, "sites": [["La", "4e", 0.3132, 0.169, 0.4347], ["Zr", "2a", 0, 0, 0], ["Zr", "4e", 0.2434, 0.6697, 0.2492], ["Ge", "4e", 0.0045, 0.133, 0.6366], ["Ge", "4e", 0.4094, 0.5419, 0.6338]], "relaxed_in": "r²SCAN", "starting_structure": "a calculated one from the Alexandria database"}, "values": {"sites": {"La": {"Vzz_1e21_V_per_m2": 8.72, "asymmetry": 0.42, "Vzz_axis": "at 15° to its shortest bond (to Ge)", "isotope": "139La", "quadrupole_coupling_size_MHz": 43.4, "highest_NQR_line_MHz": 9.14}, "Zr1": {"Vzz_1e21_V_per_m2": 5.04, "asymmetry": 0.22, "isotope": "91Zr", "quadrupole_coupling_size_MHz": 21.4, "highest_NQR_line_MHz": 6.37}, "Zr2": {"Vzz_1e21_V_per_m2": 2.84, "asymmetry": 0.43, "isotope": "91Zr", "quadrupole_coupling_size_MHz": 12.1, "highest_NQR_line_MHz": 3.51}, "Ge1": {"Vzz_1e21_V_per_m2": 8.2, "asymmetry": 0.26, "isotope": "73Ge", "quadrupole_coupling_size_MHz": 38.9, "highest_NQR_line_MHz": 6.44}, "Ge2": {"Vzz_1e21_V_per_m2": 8.44, "asymmetry": 0.28, "isotope": "73Ge", "quadrupole_coupling_size_MHz": 40.0, "highest_NQR_line_MHz": 6.63}}}, "ground_state": {"method": "r²SCAN", "program": "dft", "energy_above_hull_meV_per_atom": 3, "magnetic_order": "ferromagnetic"}, "notes_on_the_results": {"notes": ["At Zr1, Zr2, Ge1 and Ge2, a coarser mesh of k-points may change the gradient by up to a quarter, or by 0.04 × 10²¹ V/m² where it is small.", "The remaining notes are on the crystal's structure and ground state.", "DFT often gives a metal weak moments that the real one lacks, so this one's may not be real."]}, "run_times": {"this_property": ["r²SCAN single point with electric field gradients, 2 runs (18 atoms, spin-polarised): 1.9 min (240 k-points) and 2.9 min (504 k-points) on 16 vCPUs (AMD EPYC)."]}}